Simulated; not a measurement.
{"formula": "Ba8Sr2Au", "space_group": "C2/m", "property": "electric field gradients and quadrupole couplings", "method": {"name": "r²SCAN", "program": "dft", "known_error": "In our tests on 74 crystals, none a known magnet or with a U, 83 quadrupole couplings lay typically 10% from the measured ones, but small ones can be far off, and in four salts with nearly degenerate d orbitals Fe's Mössbauer splittings were mostly 1.6 to 3 times too large."}, "notes": ["Spin–orbit coupling is left out, which can move the gradients at and beside Au. In our tests it moved some heavy elements' by next to nothing, and Bi's in Bi₂Se₃ by over half.", "The remaining notes are on the crystal's structure and ground state.", "r²SCAN can give a metal moments that are too large, or that the real one lacks, and can choose the wrong order."], "caution": "Some of these results are doubtful; see the notes after them.", "values": {"sites": null}, "structure": {"cell": {"a": 27.963, "b": 4.623, "c": 10.65, "beta": 104.59}, "sites": [["Ba", "4i", 0.0891, 0, 0.5894], ["Ba", "4i", 0.1191, 0, 0.0228], ["Ba", "4i", 0.3121, 0, 0.6135], ["Ba", "4i", 0.4823, 0, 0.779], ["Sr", "4i", 0.2822, 0, 0.1774], ["Au", "2a", 0, 0, 0]], "relaxed_in": "r²SCAN", "starting_structure": "a calculated one from the Alexandria database"}, "ground_state": {"method": "r²SCAN", "program": "dft", "energy_above_hull_meV_per_atom": 0, "magnetic_order": "ferromagnetic", "kind_of_order_is_decided_in_this_method": false}, "notes_on_the_results": {"notes": ["The run for the nuclei lost most of the crystal's weak moments, so its values aren't those of the magnetic state.", "The gradients are for atoms at rest. Vzz is the tensor's principal value of largest size, in 10²¹ V/m², and η its asymmetry. C_Q is the size of eQVzz/h, for ¹⁹⁷Au, which has spin 3/2 and Q = +547 mb (Stone, IAEA, INDC(NDS)-0833, 2021). A site's number counts its element's sites in the structure's order. None is given as a value, since a gradient at Au didn't settle.", "The gradient at Au didn't settle, since its Vzz of about −4.87 changes by 2.91 on a coarser mesh of k-points.", "Vzz at other sites: Ba1 −1.58 to −1.47, Ba2 −4.54, Ba3 −1.79 to −1.27, Ba4 +2.57 to +3.06, Sr +0.89 to +0.96. Vzz at Ba and Sr is unsure, since it changes much with the k-points.", "At another element's site that isn't called unsure, a coarser mesh of k-points may change the gradient by up to a quarter, or by 0.04 × 10²¹ V/m² where it is small.", "The remaining notes are on the crystal's structure and ground state.", "The crystal's relaxation moved far from the starting structure.", "The magnetic order is undecided, since a rougher run with opposed spins, which are slight within the atomic spheres, ended near or below parallel spins and wasn't followed up.", "In its magnetic order, a distortion shifts atoms by up to 0.05 Å, which is averaged out in the structure that is given."]}, "run_times": {"this_property": ["r²SCAN single point with electric field gradients, with its SCF unconverged (22 atoms, 140 k-points, spin-polarised, 800 eV cutoff): 26 min on 32 vCPUs (AMD EPYC).", "r²SCAN single point with electric field gradients, with its SCF unconverged, 2 runs (22 atoms, 72 k-points, spin-polarised, 800 eV cutoff): 60 min to 1.9 h each on 16 vCPUs (AMD EPYC).", "r²SCAN single point with electric field gradients, 2 runs (22 atoms, spin-polarised, 800 eV cutoff): 38 min (140 k-points) and 83 min (72 k-points) on 32 vCPUs.", "Together these used 125 vCPU-hours."]}}